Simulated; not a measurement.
{"formula": "La2NiIr4Sn3", "space_group": "P-4m2", "property": "electric field gradients and quadrupole couplings", "method": {"name": "r²SCAN", "program": "our DFT code", "known_error": "These runs use our DFT code's usual PAW data, as the ground state did."}, "notes": ["The gradients are for atoms at rest. Vzz is the tensor's principal value of largest size. A coupling is the size of eQVzz/h, for the isotope's tabulated quadrupole moment Q (Stone, IAEA, INDC(NDS)-0833, 2021). A site's number counts its element's sites in the structure's order.", "Spin–orbit coupling is left out, which can move the gradients at and beside Ir and Sn. In our tests it moved some heavy elements' by next to nothing, and Bi's in Bi₂Se₃ by over half.", "The gradients are those of the magnetic state, whose order, uneven filling of the orbitals or slight distortion can give a site a gradient or an asymmetry that the structure's symmetry forbids. Where it makes a site's atoms differ, the largest is given. An NQR line leaves out the hyperfine field of that order, which would split it.", "The remaining notes are on the crystal's structure and ground state.", "r²SCAN can give a metal moments that are too large, or that the real one lacks, and can choose the wrong order."], "caution": "Some of these results are doubtful; see the notes after them.", "structure": {"cell": {"a": 4.355, "c": 10.992}, "sites": [["La", "2g", 0, 0.5, 0.2418], ["Ni", "1a", 0, 0, 0], ["Ir", "1c", 0.5, 0.5, 0.5], ["Ir", "1d", 0, 0, 0.5], ["Ir", "2g", 0, 0.5, 0.8698], ["Sn", "1b", 0.5, 0.5, 0], ["Sn", "2g", 0, 0.5, 0.6321]], "relaxed_in": "r²SCAN", "starting_structure": "a calculated one from the Alexandria database"}, "values": {"sites": {"La": {"Vzz_1e21_V_per_m2": 3.78, "asymmetry": 0.06, "isotope": "139La", "quadrupole_coupling_size_MHz": 18.8, "highest_NQR_line_MHz": 4.03}, "Ni": {"Vzz_1e21_V_per_m2": -0.35, "asymmetry": 0.0, "isotope": "61Ni", "quadrupole_coupling_size_MHz": 1.37, "highest_NQR_line_MHz": 0.683}, "Ir1": {"Vzz_1e21_V_per_m2": 10.1, "asymmetry": 0.0, "Vzz_axis": "along c", "isotope": "191Ir", "quadrupole_coupling_size_MHz": 200, "highest_NQR_line_MHz": 99.9}, "Ir2": {"Vzz_1e21_V_per_m2": 10.4, "asymmetry": 0.0, "Vzz_axis": "along c", "isotope": "191Ir", "quadrupole_coupling_size_MHz": 205, "highest_NQR_line_MHz": 102}, "Ir3": {"Vzz_1e21_V_per_m2": -12.4, "asymmetry": 0.78, "Vzz_axis": "along c (towards a neighbouring Sn)", "isotope": "191Ir", "quadrupole_coupling_size_MHz": 245, "highest_NQR_line_MHz": 135}, "Sn1": {"Vzz_1e21_V_per_m2": -7.49, "asymmetry": 0.0}, "Sn2": {"Vzz_1e21_V_per_m2": -7.52, "asymmetry": 0.07}}}, "ground_state": {"method": "r²SCAN", "program": "our DFT code", "energy_above_hull_meV_per_atom": 88, "magnetic_order": "antiferromagnetic", "kind_of_order_is_decided_in_this_method": false}, "notes_on_the_results": {"notes": ["By Löwdin's projections in our DFT code, Ir1's d orbitals hold 8.17 electrons, and dxy + dx²−y² − (dxz + dyz)/2 − dz² is −0.11, with z along the axis of Vzz; Ir2's d orbitals hold 8.18 electrons, and dxy + dx²−y² − (dxz + dyz)/2 − dz² is −0.14, with z along the axis of Vzz; Ir3's d orbitals hold 8.23 electrons, and dxy + dx²−y² − (dxz + dyz)/2 − dz² is +0.02, with z along the axis of Vzz. These counts move charge from anions to cations, so they compare only between sites with like neighbours, and to about 0.03 electron. A positive imbalance makes Vzz more positive, but uneven p orbitals, which aren't counted, often outweigh it.", "The gradient at Ir1, Ir2 and Ir3 is less sure than the known error says.", "The gradient at Ni is less sure than the known error says. In our repeats of gradients over 0.3 × 10²¹ V/m² that passed our other checks, our DFT code's and VASP's sizes differed by over a quarter at 17 of 48 sites of Ni, against 4% of the sites of most other elements.", "At La, Ni, Sn1 and Sn2, a coarser mesh of k-points may change the gradient by up to a quarter, or by 0.04 × 10²¹ V/m² where it is small.", "The remaining notes are on the crystal's structure and ground state.", "The magnetic order is undecided, since the lowest states are too close to rank with confidence."]}, "run_times": {"this_property": ["Our DFT code, r²SCAN single point with electric field gradients (20 atoms, 484 k-points, spin-polarised): 9.2 min on 16 vCPUs (Intel Xeon).", "Our DFT code, r²SCAN single point with electric field gradients on a coarser k-mesh as a check (20 atoms, 256 k-points, spin-polarised): 2.6 min on 16 vCPUs (Intel Xeon).", "Our DFT code, r²SCAN single point (20 atoms, 256 k-points, spin-polarised): 89 s on 16 vCPUs (Intel Xeon).", "Together these used 3.6 vCPU-hours."]}}